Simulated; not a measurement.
{"formula": "CsInI4", "space_group": "P2_1/c", "property": "band gap", "method": {"name": "HSE06, without phonons or spin–orbit coupling, but for the values that name the coupling", "program": "dft", "known_error": "In our tests on 31 oxides and halides of Zn, Cd, Ga, In, Ge, Sn or Sb, HSE06's gap was nearly always narrower than the measured one, by 0.55 eV on average."}, "notes": ["The change that spin–orbit coupling makes to the gap is from HSE06 made self-consistent with it.", "HSE06's band edges weren't searched for again with the coupling, so its gap with that may really be narrower.", "Coordinates of k are in the reciprocal axes of the conventional cell."], "caution": "The crystal's structure or ground state is in some doubt; see the notes after the results.", "values": {"band_gap_eV": 3.13, "gap_type": "indirect, but nearly direct", "valence_top_at": "zone-boundary point k = (0.5, 0, 0)", "conduction_bottom_at": "Γ", "least_direct_gap_eV": 3.15, "least_direct_gap_at": "Γ", "band_gap_with_spin_orbit_eV": 2.94, "gap_type_with_spin_orbit": "direct, or nearly so", "least_direct_gap_with_spin_orbit_eV": 2.94}, "structure": {"cell": {"a": 7.273, "b": 18.591, "c": 8.446, "beta": 105.59}, "sites": [["Cs", "4e", 0.1861, 0.132, 0.2914], ["In", "4e", 0.188, 0.6273, 0.7957], ["I", "4e", 0.1971, 0.1555, 0.7935], ["I", "4e", 0.276, 0.5482, 0.0803], ["I", "4e", 0.2752, 0.5466, 0.5569], ["I", "4e", 0.3594, 0.7418, 0.3563]], "relaxed_in": "r²SCAN+rVV10", "starting_structure": "a measured one from the Crystallography Open Database"}, "ground_state": {"method": "r²SCAN+rVV10", "program": "dft", "energy_above_hull_meV_per_atom": 0, "band_gap_eV": 2.56, "band_gap_with_spin_orbit_eV": 2.42, "magnetic_order": "none"}, "notes_on_the_results": {"notes": ["The remaining notes are on the crystal's structure and ground state.", "The ground state's band edges weren't searched for again with spin–orbit coupling, so its gap with that may be too wide."]}, "run_times": {"this_property": ["HSE06 single point with band energies, 2 runs (24 atoms, 6 k-points): 27 s (bands at 1 k-point) and 54 s (bands at 6 k-points) on 32 vCPUs (AMD EPYC).", "HSE06+SOC single point with band energies (24 atoms, 6 k-points, bands at 1 k-point): 2.0 min on 32 vCPUs (AMD EPYC).", "Together these used 1.8 vCPU-hours."]}}